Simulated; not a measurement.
{"formula": "CaGa2As2", "space_group": "R-3m", "property": "shifts of the vibrations at Γ with pressure", "method": {"name": "harmonic modes at Γ, from force constants by perturbation theory in r²SCAN, in cells with 1% less and more volume, with the shape and atoms relaxed", "program": "The DFT code, with our own scripts for the modes and their slopes", "known_error": "In our tests on 14 insulators without moments, half of 62 measured slopes, all under 10 cm⁻¹ per GPa, were met within 0.4, and nine in ten within 1.1."}, "notes": ["A Grüneisen parameter is −d ln ν/d ln V, and a slope is that times the frequency over the bulk modulus, both at zero pressure and 0 K.", "In our tests, two codes' Grüneisen parameters differed by up to 0.15 for lines above 170 cm⁻¹, and mostly by up to 0.4 for those from 90 to 150, and none under 90 was compared. For a line near 90 cm⁻¹ that pressure softens fast, they were −5.9 and −4.4.", "Polar modes are taken at their transverse frequencies."], "caution": "The crystal's structure or ground state is in some doubt; see the notes after the results.", "values": {"highest_mode_slope_cm-1_per_GPa": 5.0, "highest_mode_gruneisen_parameter": 1.1, "least_gruneisen_parameter_of_modes_from_50_cm-1": 0.6, "modes": [{"frequency_cm-1": 76, "symmetry": "Eg", "allowed_in": "Raman", "gruneisen_parameter": 0.6, "slope_cm-1_per_GPa": 0.7, "kinetic_energy_and_motion": "Ga 59%, As 41%"}, {"frequency_cm-1": 140, "symmetry": "Eu", "allowed_in": "infrared", "gruneisen_parameter": 2.1, "slope_cm-1_per_GPa": 4.8, "kinetic_energy_and_motion": "Ca 80%, Ga 20%"}, {"frequency_cm-1": 149, "symmetry": "A1g", "allowed_in": "Raman", "gruneisen_parameter": 1.3, "slope_cm-1_per_GPa": 3.1, "kinetic_energy_and_motion": "As 90%"}, {"frequency_cm-1": 183, "symmetry": "A2u", "allowed_in": "infrared", "gruneisen_parameter": 1.87, "slope_cm-1_per_GPa": 5.5, "kinetic_energy_and_motion": "As 51%, Ca 29%, Ga 20%"}, {"frequency_cm-1": 207, "symmetry": "Eg", "allowed_in": "Raman", "gruneisen_parameter": 1.58, "slope_cm-1_per_GPa": 5.3, "kinetic_energy_and_motion": "As 59%, Ga 41%; stretches Ga–As"}, {"frequency_cm-1": 209, "symmetry": "A2u", "allowed_in": "infrared", "gruneisen_parameter": 1.13, "slope_cm-1_per_GPa": 3.8, "kinetic_energy_and_motion": "Ca 59%, Ga 37%"}, {"frequency_cm-1": 215, "symmetry": "Eu", "allowed_in": "infrared", "gruneisen_parameter": 1.71, "slope_cm-1_per_GPa": 5.9, "kinetic_energy_and_motion": "As 54%, Ga 38%; stretches Ga–As"}, {"frequency_cm-1": 282, "symmetry": "A1g", "allowed_in": "Raman", "gruneisen_parameter": 1.1, "slope_cm-1_per_GPa": 5.0, "kinetic_energy_and_motion": "Ga 90%"}], "bulk_modulus_GPa": 62, "percent_change_of_axes_for_1_percent_of_volume": {"a": 0.31, "c": 0.37}}, "structure": {"cell": {"a": 3.987, "c": 24.966}, "sites": [["Ca", "3a", 0, 0, 0], ["Ga", "6c", 0, 0, 0.4513], ["As", "6c", 0, 0, 0.2564]], "relaxed_in": "r²SCAN", "starting_structure": "a calculated one from the Materials Project"}, "ground_state": {"method": "r²SCAN", "program": "dft", "energy_above_hull_meV_per_atom": 0, "magnetic_order": "none"}, "notes_on_the_results": {"notes": ["A separate calculation of its harmonic spectrum, by frozen waves, found no imaginary mode at its own wavevectors.", "The remaining notes are on the crystal's structure and ground state.", "In r²SCAN, a gap as narrow as this crystal's is often half the real one, or less."]}, "run_times": {"this_property": ["r²SCAN relaxation in a fixed cell, 7 runs (5 atoms, 392 k-points): from 6 s (1 step) to 14 s (4 steps) on 4 vCPUs (AMD EPYC), summing to 74 s.", "r²SCAN DFPT Γ-point phonons with their ground state, 3 runs (5 atoms, 392 k-points): 17 to 20 s each on 16 vCPUs (AMD EPYC), summing to 55 s.", "Together these used 20 vCPU-minutes."]}}